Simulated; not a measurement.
{"formula": "GaAl3P4", "space_group": "P-43m", "property": "a dopant's or impurity's charge states, levels and formation energy", "of": {"defect": "Au on Al's site"}, "series": ["Guests on Al's site in GaAl3P4 (P-43m)", "Au on Al's site in different crystals"], "results": {"r²SCAN": {"method": {"name": "r²SCAN supercell at one k-point, searched from several starting structures in PBEsol, corrected for its size, and set against HSE06's band edges, with the energies of the states that are stable or nearly so from a larger supercell of 96 atoms", "program": "VASP 6.6.1 for the supercells and the alignment of the band edges, and our DFT code for the host's permittivities, gap in HSE06 and competing phases, with our own scripts for the search, the relaxations and the size correction", "known_error": "As it's run here, against 33 measured levels of 4d and 5d metals on a site (21 in Si or Ge), this method was 0.18 eV off on average, or 14% of the gap (35% at worst), and mostly too high, where guessing mid-gap is 26% off. Any that it didn't find in the gap (5) count as at its edge. That passed our mark. The tests of the method as it's run here weren't blind: the calculation, and our rules for which values count, were refined after results on those cases had been seen, though nothing was fitted to them. Formation energies were checked only for 8 interstitial 3d metals in Si, and were 0.43 eV (16%) from measured ones on average, and mostly too low.", "formation_energies": "They are VASP's, all raised by 0.02 eV, which is our DFT code's difference from it on single points at a charge of −1, each with its own elements. That is because VASP's PAW files here are lighter."}, "values": {"host_band_gap_in_HSE06_eV": 2.31, "stable_charges": [1, 0, -1, -2], "transition_levels": [{"charges": "+1/0", "above_valence_band_eV": 0.35, "below_conduction_band_eV": 1.95}, {"charges": "0/-1", "above_valence_band_eV": 1.04, "below_conduction_band_eV": 1.27}, {"charges": "-1/-2", "above_valence_band_eV": 1.5, "below_conduction_band_eV": 0.81}], "formation_energy_with_fermi_level_at_valence_band_top_eV": {"+2": 1.93, "+1": 1.65, "0": 2.0, "-1": 3.04, "-2": 4.54}, "formation_energy_with_fermi_level_in_mid_gap_eV": 1.89, "growth_for_these_energies": {"favours_the_defect": "most", "chemical_potentials_from_elements_at_0_K_eV": {"Au": 0.0, "Al": -1.18}, "in_equilibrium_with": ["solid AuP from Alexandria", "solid AlP from the Materials Project"]}, "unpaired_electrons": {"+1": 3, "0": null, "-1": 1, "-2": 0}, "capture_of_a_carrier": {"charge_before": 0, "captures": "electron", "zero_phonon_line_eV": 1.27, "relaxation_energy_eV": 0.18, "mean_phonon_energy_meV": 35, "huang_rhys_factor": 5.0, "classical_barrier_to_nonradiative_capture_eV": 1.7, "emission_peak_if_radiative_eV": 1.09, "emission_width_at_300_K_eV": 0.24}}, "bader_charges": {"method": "Bader's partition of r²SCAN's density in our DFT code, on VASP's structures and spins, in units of e. They are usually much smaller than formal charges.", "by_the_cell's_charge": {"+1": {"guest": -0.1, "atom_that_it_replaces": 2.21, "nearest_neighbours": [{"element": "P", "count": 4, "mean_charge": -1.22, "in_the_perfect_crystal": -1.89}]}, "0": {"guest": -0.14, "atom_that_it_replaces": 2.21, "nearest_neighbours": [{"element": "P", "count": 4, "mean_charge": -1.32, "in_the_perfect_crystal": -1.89}]}, "−1": {"guest": -0.18, "atom_that_it_replaces": 2.21, "nearest_neighbours": [{"element": "P", "count": 4, "mean_charge": -1.43, "in_the_perfect_crystal": -1.89}]}, "−2": {"guest": -0.26, "atom_that_it_replaces": 2.21, "nearest_neighbours": [{"element": "P", "count": 4, "mean_charge": -1.52, "in_the_perfect_crystal": -1.89}]}}}, "second_code": {"method": "Our DFT code repeated the stable states in r²SCAN as single points on VASP's structures and spins, with its own PAW files and its own energies of the elements. It then searched each for a lower electronic state, with the spin free and the atoms held. The structures, the band edges, any change in a larger supercell and any hydrogen-like estimate are taken from the first calculation, so those aren't checked.", "levels_above_valence_band": {"(+1/0)": {"VASP_eV": 0.35, "dft_eV": 0.36, "difference_as_percent_of_the_gap": 0.1}, "(0/−1)": {"VASP_eV": 1.04, "dft_eV": 1.03, "difference_as_percent_of_the_gap": -0.2}, "(−1/−2)": {"VASP_eV": 1.5, "dft_eV": 1.49, "difference_as_percent_of_the_gap": -0.4}}, "formation_energy_from_the_elements_in_mid_gap": {"VASP_eV": 3.05, "dft_eV": 3.07, "difference_as_percent": 0.6}, "search_by_charge": {"+1": "It found no state more than 0.05 eV lower.", "0": "It found no state more than 0.05 eV lower.", "−1": "It found no state more than 0.05 eV lower.", "−2": "It found no state more than 0.05 eV lower."}}, "g0w0": {"method": "Our DFT code ran G₀W₀ from r²SCAN, without spin–orbit coupling, on the host's own cell, with a k-mesh of 3×3×3, and on the defect's closed shells, with the supercell's 48 sites and one k-point. A closed shell's quasiparticle gives the level with the atoms held, and our own code corrects that for the cell's size, taking its charge as a point. VASP's energy of the relaxation that follows is added where an electron leaves, and subtracted where one arrives. A level that takes several electrons at once is the mean of its steps. These levels weren't converged in the cell's size or checked against measurements, and a d or f level can depend strongly on the functional from which G₀W₀ starts.", "host's_gap_eV": 2.62, "levels": {"(−1/−2)": {"r²SCAN's_level_as_percent_of_HSE06's_gap": 65, "G₀W₀'s_level_above_its_valence_band_eV": 1.57, "as_percent_of_its_gap": 60, "steps": [{"from_charge": -2, "to_charge": -1, "G₀W₀'s_level_with_the_atoms_held_eV": 1.38, "r²SCAN's_relaxation_energy_eV": 0.17, "change_in_a_larger_supercell_eV": 0.01}]}}}}, "HSE06": {"method": {"name": "HSE06 supercell at one k-point, with the atoms relaxed from where r²SCAN left them after a search in PBEsol, and corrected for its size, with r²SCAN's changes of energy in a larger supercell of 96 atoms", "program": "Our DFT code, after the semilocal runs in VASP 6.6.1, with our own scripts for the search, the relaxations and the size correction", "known_error": "As it's run here, against 33 measured levels of 4d and 5d metals on a site (21 in Si or Ge), this method was 0.12 eV off on average, or 10% of the gap (32% at worst), and mostly too high, where guessing mid-gap is 26% off. Any that it didn't find in the gap (6) count as at its edge. That passed our mark. The tests of the method as it's run here weren't blind: the calculation, and our rules for which values count, were refined after results on those cases had been seen, though nothing was fitted to them."}, "values": {"host_band_gap_eV": 2.31, "stable_charges": [1, 0, -1, -2], "transition_levels": [{"charges": "+1/0", "above_valence_band_eV": 0.24, "below_conduction_band_eV": 2.06}, {"charges": "0/-1", "above_valence_band_eV": 0.93, "below_conduction_band_eV": 1.38}, {"charges": "-1/-2", "above_valence_band_eV": 1.39, "below_conduction_band_eV": 0.91}], "capture_of_a_carrier": {"charge_before": 0, "captures": "electron", "zero_phonon_line_eV": 1.38, "relaxation_energy_eV": 0.18, "mean_phonon_energy_meV": 35, "huang_rhys_factor": 5.1, "classical_barrier_to_nonradiative_capture_eV": 2.03, "emission_peak_if_radiative_eV": 1.2, "emission_width_at_300_K_eV": 0.24}}}, "DD-RSH-CAM": {"method": {"name": "DD-RSH-CAM supercell at one k-point, with the atoms relaxed from where r²SCAN left them after a search in PBEsol, and corrected for its size, with r²SCAN's changes of energy in a larger supercell of 96 atoms", "program": "Our DFT code, after the semilocal runs in VASP 6.6.1, with our own scripts for the search, the relaxations and the size correction", "known_error": "As it's run here, against 31 measured levels of 4d and 5d metals on a site (21 in Si or Ge), this method was 0.17 eV off on average, or 13% of the gap (32% at worst), and mostly too high, where guessing mid-gap is 25% off. Any that it didn't find in the gap (6) count as at its edge. That passed our mark. It gave no value for 2 more. The tests of the method as it's run here weren't blind: the calculation, and our rules for which values count, were refined after results on those cases had been seen, though nothing was fitted to them."}, "values": {"host_band_gap_eV": 2.46, "stable_charges": [1, 0, -1, -2], "transition_levels": [{"charges": "+1/0", "above_valence_band_eV": 0.35, "below_conduction_band_eV": 2.11}, {"charges": "0/-1", "above_valence_band_eV": 1.03, "below_conduction_band_eV": 1.43}, {"charges": "-1/-2", "above_valence_band_eV": 1.48, "below_conduction_band_eV": 0.99}], "capture_of_a_carrier": {"charge_before": 0, "captures": "electron", "zero_phonon_line_eV": 1.43, "relaxation_energy_eV": 0.18, "mean_phonon_energy_meV": 35, "huang_rhys_factor": 5.1, "classical_barrier_to_nonradiative_capture_eV": 2.16, "emission_peak_if_radiative_eV": 1.25, "emission_width_at_300_K_eV": 0.24}}}}, "agreement": "The functionals r²SCAN, HSE06 and DD-RSH-CAM agree that this defect can turn positive (a donor level) or negative (an acceptor level), and that it is stable at a charge of +1, 0, −1 and −2. A level counts here however deep it is, and needn't dope the crystal. Of the levels that can be compared, (+1/0) differs most: r²SCAN, HSE06 and DD-RSH-CAM put it 15%, 10% and 14% of the way up their gaps, and differ by 5% of the gap. These results aren't independent: the hybrids start from r²SCAN's structures and spins, or from each other's, and try no other charge, and r²SCAN takes HSE06's band edges.", "formation_energy_from_the_elements_in_mid_gap": {"about": "The guest comes from its element at 0 K, and any atom that it replaces returns to its own, so no compound limits their chemical potentials. The Fermi level is in the middle of HSE06's gap, and each method has its own lowest charge there. The elements have r²SCAN's structures and magnetic orders in each method, but for weak moments and moves worth under 0.05 eV, and any change that r²SCAN found in a larger supercell is added in each. Unless it's noted otherwise, the r²SCAN and rev-vdW-DF2 values are VASP's, shifted by our DFT code's difference from it on single points in r²SCAN. The HSE06 value comes from the same code and supercells as its levels, with no dispersion forces. The rev-vdW-DF2 value comes from single points in VASP on r²SCAN's structures and spins, at each charge within 0.5 eV of the lowest in r²SCAN. HSE06's and rev-vdW-DF2's formation energies haven't been checked against measurements.", "r²SCAN": {"program": "VASP, shifted towards our DFT code", "charge": -1, "energy_eV": 3.07}, "HSE06": {"program": "our DFT code", "charge": -1, "energy_eV": 3.13, "by_charge_with_fermi_level_at_valence_band_top_eV": {"+1": 3.12, "0": 3.36, "−1": 4.29, "−2": 5.68}}, "rev-vdW-DF2": {"program": "VASP, shifted towards our DFT code", "charge": -1, "energy_eV": 2.92}, "agreement": {"on_the_sign": "they agree", "spread_eV": 0.21, "spread_as_percent_of_the_mean_size": 7}}, "explaining_quantities": {"about": "These are for the first supercell, and the charges that came out stable, except those whose energy is only an estimate. Each functional relaxes from the last one's structure, and stops once it's predicted to gain under 8 meV more (16 in r²SCAN, after its first step), so distances may be a few hundredths of an Å off its own minimum, or still the last one's. One k-point can split bonds that should be equal, by as much as 6% for a soft centre in a narrow gap, and so a splitting of that size doesn't show a real distortion. A guest's move off its site may be false too. Orbitals are Kohn–Sham ones at the supercell's one k-point, which misses the band edges, and count from that functional's own valence-band top with no correction for the cell's charge, so they aren't transition levels. The nearest atoms needn't all be bonded.", "host_band_edges_on_r²SCAN's_structure_with_the_mean_potentials_aligned": {"r²SCAN": {"valence_band_top_eV": 0.0, "conduction_band_bottom_eV": 1.94}, "HSE06": {"valence_band_top_eV": -0.29, "conduction_band_bottom_eV": 2.02}}, "host_static_permittivity_in_r²SCAN_principal_values": [10.0, 10.0, 10.0], "r²SCAN": {"moments_and_shares": "within VASP's atomic spheres", "nearest_atoms_of_the_replaced_atom_Å": {"P": [2.37, 2.37, 2.37, 2.37]}, "by_charge": {"+1": {"nearest_atoms_Å": {"P": [2.44, 2.44, 2.44, 2.45]}, "guest_off_its_site_Å": 0.01, "largest_move_of_a_host_atom_Å": 0.08, "the_cell's_moment_μB": 3, "moment_on_the_guest_μB": 0.45, "highest_filled_orbital": {"eV": -0.22, "percent_on_the_guest": 23}, "lowest_empty_orbital": {"eV": 0.24, "percent_on_the_guest": 32}}, "0": {"is_settled": false, "nearest_atoms_Å": {"P": [2.41, 2.41, 2.46, 2.47]}, "guest_off_its_site_Å": 0.11, "largest_move_of_a_host_atom_Å": 0.13, "the_cell's_moment_μB": 2, "moment_on_the_guest_μB": 0.34, "highest_filled_orbital": {"eV": 0.12, "percent_on_the_guest": 32}, "lowest_empty_orbital": {"eV": 0.57, "percent_on_the_guest": 33}}, "-1": {"nearest_atoms_Å": {"P": [2.42, 2.43, 2.44, 2.44]}, "guest_off_its_site_Å": 0.02, "largest_move_of_a_host_atom_Å": 0.1, "the_cell's_moment_μB": 1, "moment_on_the_guest_μB": 0.2, "highest_filled_orbital": {"eV": 0.46, "percent_on_the_guest": 35}, "lowest_empty_orbital": {"eV": 0.82, "percent_on_the_guest": 38}}, "-2": {"nearest_atoms_Å": {"P": [2.42, 2.43, 2.43, 2.43]}, "guest_off_its_site_Å": 0.01, "largest_move_of_a_host_atom_Å": 0.06, "the_cell's_moment_μB": 0, "highest_filled_orbital": {"eV": 0.75, "percent_on_the_guest": 40}, "lowest_empty_orbital": {"eV": 2.5, "percent_on_the_guest": 3}}}}, "HSE06": {"moments_and_shares": "Hirshfeld's and Voronoi's, in our DFT code", "nearest_atoms_of_the_replaced_atom_Å": {"P": [2.37, 2.37, 2.37, 2.37]}, "by_charge": {"+1": {"no_atom_moved_in_this_functional": true, "nearest_atoms_Å": {"P": [2.44, 2.44, 2.44, 2.45]}, "guest_off_its_site_Å": 0.01, "largest_move_of_a_host_atom_Å": 0.08, "the_cell's_moment_μB": 3, "moment_on_the_guest_μB": 0.62, "highest_filled_orbital": {"eV": -0.29, "percent_on_the_guest": 13}, "lowest_empty_orbital": {"eV": 0.62, "percent_on_the_guest": 20}}, "0": {"no_atom_moved_in_this_functional": true, "nearest_atoms_Å": {"P": [2.41, 2.41, 2.46, 2.47]}, "guest_off_its_site_Å": 0.11, "largest_move_of_a_host_atom_Å": 0.13, "the_cell's_moment_μB": 2, "moment_on_the_guest_μB": 0.46, "highest_filled_orbital": {"eV": 0.09, "percent_on_the_guest": 18}, "lowest_empty_orbital": {"eV": 0.96, "percent_on_the_guest": 21}}, "-1": {"nearest_atoms_Å": {"P": [2.42, 2.42, 2.43, 2.43]}, "guest_off_its_site_Å": 0.02, "largest_move_of_a_host_atom_Å": 0.11, "the_cell's_moment_μB": 1, "moment_on_the_guest_μB": 0.26, "highest_filled_orbital": {"eV": 0.43, "percent_on_the_guest": 20}, "lowest_empty_orbital": {"eV": 1.22, "percent_on_the_guest": 24}}, "-2": {"nearest_atoms_Å": {"P": [2.43, 2.43, 2.43, 2.44]}, "guest_off_its_site_Å": 0.01, "largest_move_of_a_host_atom_Å": 0.07, "the_cell's_moment_μB": 0, "highest_filled_orbital": {"eV": 0.68, "percent_on_the_guest": 23}, "lowest_empty_orbital": {"eV": 2.9, "percent_on_the_guest": 1}}}}, "DD-RSH-CAM": {"moments_and_shares": "Hirshfeld's and Voronoi's, in our DFT code", "nearest_atoms_of_the_replaced_atom_Å": {"P": [2.37, 2.37, 2.37, 2.37]}, "by_charge": {"+1": {"nearest_atoms_Å": {"P": [2.45, 2.45, 2.46, 2.46]}, "guest_off_its_site_Å": 0.01, "largest_move_of_a_host_atom_Å": 0.09, "the_cell's_moment_μB": 3, "moment_on_the_guest_μB": 0.59, "highest_filled_orbital": {"eV": -0.3, "percent_on_the_guest": 12}, "lowest_empty_orbital": {"eV": 0.83, "percent_on_the_guest": 18}}, "0": {"nearest_atoms_Å": {"P": [2.41, 2.42, 2.47, 2.48]}, "guest_off_its_site_Å": 0.12, "largest_move_of_a_host_atom_Å": 0.14, "the_cell's_moment_μB": 2, "moment_on_the_guest_μB": 0.43, "highest_filled_orbital": {"eV": 0.07, "percent_on_the_guest": 16}, "lowest_empty_orbital": {"eV": 1.17, "percent_on_the_guest": 19}}, "-1": {"nearest_atoms_Å": {"P": [2.43, 2.43, 2.44, 2.44]}, "guest_off_its_site_Å": 0.02, "largest_move_of_a_host_atom_Å": 0.12, "the_cell's_moment_μB": 1, "moment_on_the_guest_μB": 0.25, "highest_filled_orbital": {"eV": 0.41, "percent_on_the_guest": 18}, "lowest_empty_orbital": {"eV": 1.42, "percent_on_the_guest": 22}}, "-2": {"nearest_atoms_Å": {"P": [2.44, 2.44, 2.45, 2.45]}, "guest_off_its_site_Å": 0.01, "largest_move_of_a_host_atom_Å": 0.08, "the_cell's_moment_μB": 0, "highest_filled_orbital": {"eV": 0.65, "percent_on_the_guest": 21}, "lowest_empty_orbital": {"eV": 3.07, "percent_on_the_guest": 1}}}}}, "structure": {"host": {"relaxed_in": "r²SCAN", "relaxed_by": "our DFT code", "cell": {"a": 5.473}, "sites": [["Ga", "1a", 0, 0, 0], ["Al", "3c", 0, 0.5, 0.5], ["P", "4e", 0.2502, 0.2502, 0.2502]], "starting_structure": "an ordered model of a disordered alloy, made by putting other elements into a structure from the Materials Project or the Crystallography Open Database and relaxing it with the learned potential PET-OMat"}, "defect_in_r²SCAN": {"supercell_vectors_Å": [[-5.473, -5.473, 5.473], [-5.473, 5.473, 5.473], [-5.473, 0.0, -10.945]], "the_16_nearest_atoms_from_the_guest_by_charge_Å": {"+1": [["P", 1.41, 1.41, 1.41], ["P", 1.41, -1.41, -1.42], ["P", -1.4, 1.41, -1.42], ["P", -1.41, -1.42, 1.41], ["Al", -2.74, -2.75, -0.04], ["Al", 2.75, -2.75, 0.03], ["Al", -2.74, 0.02, 2.75], ["Al", -2.75, 2.76, 0.02], ["Al", 2.75, 0.03, -2.75], ["Al", -2.75, -0.03, -2.76], ["Al", 2.75, -0.03, 2.75], ["Ga", 0.03, -2.76, 2.75], ["Ga", -0.02, 2.76, 2.75], ["Al", 2.76, 2.76, -0.02], ["Ga", -0.03, -2.76, -2.76], ["Ga", 0.03, 2.76, -2.76]], "0, not settled": [["P", 1.48, -1.27, -1.41], ["P", -1.48, -1.26, 1.44], ["P", -1.43, 1.49, -1.34], ["P", 1.41, 1.48, 1.38], ["Ga", 0.0, -2.6, -2.71], ["Ga", 0.0, -2.6, 2.73], ["Al", -2.77, -2.63, 0.02], ["Al", 2.77, -2.63, 0.0], ["Al", -2.76, 0.09, -2.71], ["Al", 2.75, 0.09, 2.74], ["Ga", -0.01, 2.82, -2.7], ["Al", 2.79, 0.11, -2.76], ["Ga", 0.0, 2.82, 2.73], ["Al", -2.79, 0.12, 2.78], ["Al", 2.75, 2.85, -0.01], ["Al", -2.76, 2.85, 0.03]], "-1": [["P", 1.43, -1.33, -1.44], ["P", -1.44, -1.32, 1.44], ["P", 1.43, 1.35, 1.44], ["P", -1.43, 1.36, -1.43], ["Al", 2.73, -2.68, -0.01], ["Al", -2.73, -2.68, 0.02], ["Ga", -0.03, -2.69, 2.74], ["Ga", 0.03, -2.69, -2.74], ["Al", 2.72, 2.71, 0.02], ["Al", -2.72, 2.72, -0.02], ["Ga", -0.02, 2.71, -2.73], ["Ga", 0.02, 2.72, 2.73], ["Al", -2.77, 0.03, -2.78], ["Al", 2.76, 0.03, 2.79], ["Al", 2.78, 0.0, -2.77], ["Al", -2.78, 0.0, 2.78]], "-2": [["P", 1.4, -1.4, -1.4], ["P", -1.4, -1.4, 1.4], ["P", 1.39, 1.41, 1.41], ["P", -1.4, 1.41, -1.4], ["Al", 2.72, -0.03, -2.71], ["Al", -2.72, 0.05, -2.72], ["Al", 2.71, 0.05, 2.73], ["Al", 2.72, -2.73, -0.04], ["Al", -2.72, -0.03, 2.72], ["Al", 2.71, 2.74, 0.04], ["Al", -2.73, -2.73, 0.05], ["Al", -2.71, 2.74, -0.03], ["Ga", -0.03, 2.74, -2.72], ["Ga", 0.03, 2.74, 2.73], ["Ga", 0.06, -2.74, -2.73], ["Ga", -0.06, -2.74, 2.74]]}}}, "notes": {"on all the methods": ["Charges from +4 to −2 were calculated, in a supercell of 48 atoms whose images lie 9.5 Å apart. There, at one mean-value k-point, away from Γ, VASP relaxed 65 defect structures with PBEsol, and then, with r²SCAN, the best at each charge that the defect held. A relaxation stops, often at its first step in the second functional, once it is predicted to gain under 4 meV more in the first or 8 meV in the second (16 after its first step), and that gain is counted. One that runs out of steps may have up to 50 meV left. The size correction (after Kumagai and Oba) uses a static permittivity of 10.0. Of the structures in PBEsol, 36 began from random distortions, at charges of +2, +1, 0, −1 and −2. Where PBEsol left other forms near the best there, the lowest few were relaxed in r²SCAN too. That stage found no clearly lower state that is counted.", "An electron that might trap itself beside it wasn't sought.", "Only the nearest neighbours are listed, so longer bonds may be left out.", "Every value leaves out spin–orbit coupling, which in r²SCAN narrows the host's gap by 0.02 eV (1%). It is strong in the 5d shell of Au, so any level or spin that involves that shell is less sure.", "The host was relaxed with its symmetry kept. On a coarser k-mesh that both codes took, VASP's gap with the supercell's PAW files differs from our DFT code's in HSE06 by +0.003 eV (+0.1%), and in DD-RSH-CAM by +0.009 eV (+0.4%).", "DD-RSH-CAM's share of exact exchange comes from the electronic permittivity in r²SCAN, and wasn't made self-consistent. Fitted to the screening in the random-phase approximation on r²SCAN's bands, its inverse range is 1.24 Å⁻¹.", "The search can still miss a lower structure. In 91 settled defects of a random sample, twelve further random starting structures at each charge that they held lowered the least energy at some Fermi level by over 0.1 eV in 11, in r²SCAN's first supercell. The median of those falls was 0.4 eV (17% of the gap), and the largest 1.9 eV. Counting unstable charges too, 27 of 424 states fell by over 0.1 eV. This record's values include no such further random structures.", "To scale any error here, 0.1 eV is 4.3% of this crystal's gap in HSE06. The tests and other runs of ours that the methods' notes cite mostly used earlier builds of the programs."], "on r²SCAN": ["Aligned by the mean electrostatic potential, HSE06's valence-band top lies 0.29 eV below r²SCAN's, and its conduction-band bottom 0.08 eV above r²SCAN's, whose gap is 1.94 eV with the supercell's settings. Unless it is said below, a deep level stays put while those edges move, so its depth changes by that edge's shift.", "With r²SCAN, VASP also relaxed the states that are stable or nearly so in a larger supercell, of 96 atoms whose images lie 13.4 Å apart, and corrected them likewise. That changed their energies by −0.18 eV at +1, −0.13 eV at 0, −0.03 eV at −1 and −0.02 eV at −2. One more state was run in that cell, but at a charge of +2, a carrier that was held in the first cell didn't stay localised there by our test, which can be too strict, so its energy is less sure. The results include those changes, while the structures and the relaxation that follows a capture are the first cell's. Any other charge takes the change of the nearest one that was repeated. Counting from the valence-band top, the first cell alone gave (+1/0) at 0.30 eV; (0/−1) at 0.94 eV; (−1/−2) at 1.49 eV. A still larger cell might move (0/−1) by up to as much again, either way.", "At a charge of 0, with two unpaired electrons and 62% of the atoms' spin on one Au and two P, it has 4 P at 2.41 to 2.47 Å, where Al had 4 P at 2.37 Å. At a charge of −1, with one unpaired electron and 34% of the atoms' spin on one Au, it has 4 P at 2.43 Å, where Al had 4 P at 2.37 Å. At a charge of +1, with three unpaired electrons and 76% of the atoms' spin on one Au and four P, it has 4 P at 2.44 Å, where Al had 4 P at 2.37 Å. At a charge of −2, it has 4 P at 2.43 Å, where Al had 4 P at 2.37 Å.", "These energies put the crystal 3 meV per atom above its competing phases of other formulas, which is within the functional's error, so it is taken as level with them, which narrows the chemical potentials' range or fixes them.", "At a charge of 0 the defect can capture an electron from the conduction-band bottom, which frees 1.27 eV. The atoms then move, by 2.0 amu^½ Å in mass-weighted distance, and give 0.18 eV to phonons, so the emission peaks at 1.09 eV. Of that relaxation, 0.05 eV is the correction for the cell's size, mostly for the ions' polarisation beyond it. The motion and its forces are only those within the cell. By the forces that set off that motion, the phonons' mean energy is 35 meV, and so the Huang–Rhys factor is 5.0. That makes the band 0.18 eV wide at half its height in the cold, and 0.24 eV at 300 K. The two states' parabolas cross 1.7 eV up, which is the classical barrier to capture without light. Any error in HSE06's gap passes into these energies. Stiff modes rule the phonons' mean energy, so the Huang–Rhys factor is a lower bound. This isn't the light of a transition within Au's own d or f shells, which wasn't calculated. In our tests of an earlier version of this method in GaN, emission peaks were 0.15 to 0.9 eV too low, or 4 to 26% of its gap.", "Where Au has a partly filled d or f shell, its levels are less sure, since r²SCAN misplaces such a shell. The spin isn't settled, since in the first supercell, with no unpaired electrons the charge of 0 lies only about 0.01 eV higher than with two.", "These numbers aren't settled, and are only for information. With the Fermi level at the valence-band top, the formation energy came out at 3.94 eV at a charge of +4 and 3.05 eV at +3.", "With the Fermi level less than 0.04 eV below the conduction-band bottom its energy is below zero, so it would form until it had pushed the Fermi level back.", "The chemical potentials rest on energies at 0 K in r²SCAN, by our DFT code, of the elements, the host and any competing phases, each relaxed within its symmetry and searched for lower magnetic states in small cells. Those phases were picked from lists of known and predicted crystals by earlier calculations and learned potentials' estimates, so one may have been missed. Unmeasured cells that seem to be only the host with a little of the guest weren't counted.", "The formation energy depends only on the difference between the two chemical potentials, and other pairs may give the same.", "The potentials depend on a compound of which our lists have no measured structure. If it isn't really so stable, the defect would usually cost less."], "on HSE06": ["Our DFT code then relaxed the perfect cell and eight of the defect's structures in HSE06, on the same lattice. The perfect cell's atoms hardly moved. The valence-band top and the gap of 2.31 eV are HSE06's by our DFT code for the crystal's own cell, whose atoms were relaxed likewise, but on a k-mesh and with its symmetry kept. That hardly changed the gap.", "At each structure's end our DFT code searched for a lower electronic state, with the net spin free. The atoms were held in that search, so it can miss a state that is lower only once they have moved. For the states that count it found none more than 0.03 eV lower.", "With r²SCAN, VASP also relaxed the states that are stable or nearly so in a larger supercell, of 96 atoms whose images lie 13.4 Å apart, and corrected them likewise. That changed their energies by −0.18 eV at +1, −0.13 eV at 0, −0.03 eV at −1 and −0.02 eV at −2. One more state was run in that cell, but at a charge of +2, a carrier that was held in the first cell didn't stay localised there by our test, which can be too strict, so its energy is less sure. HSE06 wasn't run in that cell, and its energies at those charges are given the same changes. A still larger cell might move a level by up to as much again, either way. Any other charge takes the change of the nearest one that was repeated.", "As the Fermi level rises through the gap, the defect's charge goes from +1 to 0, then −1, then −2. (+1/0) lies 0.24 eV above the valence-band top and 2.06 eV below the conduction-band bottom. (0/−1) lies 0.93 eV above the valence-band top and 1.38 eV below the conduction-band bottom. (−1/−2) lies 1.39 eV above the valence-band top and 0.91 eV below the conduction-band bottom.", "Counting from the valence-band top, the study from r²SCAN's energies, in the same gap, has (+1/0) at 0.35 eV; (0/−1) at 1.04 eV; (−1/−2) at 1.50 eV.", "At a charge of 0, with two unpaired electrons and 53% of the atoms' spin on one Au and two P, it has 4 P at 2.41 to 2.47 Å, where Al had 4 P at 2.37 Å. At a charge of +1, with three unpaired electrons and 68% of the atoms' spin on one Au and four P, it has 4 P at 2.44 Å, where Al had 4 P at 2.37 Å. At a charge of −1, with one unpaired electron and 60% of the atoms' spin on one Au and three P, it has 4 P at 2.43 Å, where Al had 4 P at 2.37 Å. At a charge of −2, it has 4 P at 2.43 Å, where Al had 4 P at 2.37 Å.", "The defect's own relaxation in HSE06 gained 0.02 eV at +4, 0.01 eV at +3, 0.00 eV at +2, 0.00 eV at +1, 0.00 eV at 0, 0.00 eV at −1 and 0.00 eV at −2.", "At a charge of 0 the defect can capture an electron from the conduction-band bottom, which frees 1.38 eV. The atoms then move, by 2.0 amu^½ Å in mass-weighted distance, and give 0.18 eV to phonons, so the emission peaks at 1.20 eV. Of that relaxation, 0.05 eV is the correction for the cell's size, mostly for the ions' polarisation beyond it. The motion and its forces are only those within the cell. By the forces that set off that motion, the phonons' mean energy is 35 meV, and so the Huang–Rhys factor is 5.1. That makes the band 0.19 eV wide at half its height in the cold, and 0.24 eV at 300 K. The two states' parabolas cross 2.0 eV up, which is the classical barrier to capture without light. Any error in HSE06's gap passes into these energies. Stiff modes rule the phonons' mean energy, so the Huang–Rhys factor is a lower bound. This isn't the light of a transition within Au's own d or f shells, which wasn't calculated. This hybrid's light, as it's calculated here, wasn't checked against measurement.", "Where Au has a partly filled d or f shell, its levels are less sure, since its starting structures and spins come from semilocal functionals, and a hybrid too can misplace such a shell.", "The search can miss holes that are trapped on separate anions, and the hybrid was given a further start for them only where its notes say so, on one choice of atoms. So a state with several holes may lie lower than any here, by some tenths of an eV or more, which would move or add levels on the valence band's side."], "on DD-RSH-CAM": ["Our DFT code then relaxed the perfect cell and eight of the defect's structures in DD-RSH-CAM, on the same lattice. The perfect cell's atoms moved by up to 0.01 Å, which gained 0.01 eV, and the defect's structures were given the same moves beforehand. The valence-band top and the gap of 2.46 eV are DD-RSH-CAM's by our DFT code for the crystal's own cell, whose atoms were relaxed likewise, but on a k-mesh and with its symmetry kept. That widened the gap by 0.01 eV. DD-RSH-CAM's share of exact exchange falls from 100% at short range to 13% at long range, which is the inverse of the crystal's electronic permittivity, and is half way between at 0.4 Å.", "At each structure's end our DFT code searched for a lower electronic state, with the net spin free. The atoms were held in that search, so it can miss a state that is lower only once they have moved. For the states that count it found none more than 0.03 eV lower.", "With r²SCAN, VASP also relaxed the states that are stable or nearly so in a larger supercell, of 96 atoms whose images lie 13.4 Å apart, and corrected them likewise. That changed their energies by −0.18 eV at +1, −0.13 eV at 0, −0.03 eV at −1 and −0.02 eV at −2. One more state was run in that cell, but at a charge of +2, a carrier that was held in the first cell didn't stay localised there by our test, which can be too strict, so its energy is less sure. DD-RSH-CAM wasn't run in that cell, and its energies at those charges are given the same changes. A still larger cell might move a level by up to as much again, either way. Any other charge takes the change of the nearest one that was repeated.", "As the Fermi level rises through the gap, the defect's charge goes from +1 to 0, then −1, then −2. (+1/0) lies 0.35 eV above the valence-band top and 2.11 eV below the conduction-band bottom. (0/−1) lies 1.03 eV above the valence-band top and 1.43 eV below the conduction-band bottom. (−1/−2) lies 1.48 eV above the valence-band top and 0.99 eV below the conduction-band bottom.", "Counting from the valence-band top, the study from r²SCAN's energies, in HSE06's gap of 2.3 eV, has (+1/0) at 0.35 eV; (0/−1) at 1.04 eV; (−1/−2) at 1.50 eV. That puts (+1/0) 1.95 eV, (0/−1) 1.27 eV and (−1/−2) 0.81 eV below HSE06's conduction-band bottom.", "At a charge of 0, with two unpaired electrons and 53% of the atoms' spin on one Au and two P, it has 4 P at 2.41 to 2.48 Å, where Al had 4 P at 2.37 Å. At a charge of +1, with three unpaired electrons and 68% of the atoms' spin on one Au and four P, it has 4 P at 2.46 Å, where Al had 4 P at 2.37 Å. At a charge of −1, with one unpaired electron and 70% of the atoms' spin on one Au and four P, it has 4 P at 2.44 Å, where Al had 4 P at 2.37 Å. At a charge of −2, it has 4 P at 2.44 Å, where Al had 4 P at 2.37 Å.", "The defect's own relaxation in DD-RSH-CAM gained 0.02 eV at +4, 0.01 eV at +3, 0.01 eV at +2, 0.01 eV at +1, 0.01 eV at 0, 0.01 eV at −1 and 0.01 eV at −2.", "At a charge of 0 the defect can capture an electron from the conduction-band bottom, which frees 1.43 eV. The atoms then move, by 2.1 amu^½ Å in mass-weighted distance, and give 0.18 eV to phonons, so the emission peaks at 1.25 eV. Of that relaxation, 0.05 eV is the correction for the cell's size, mostly for the ions' polarisation beyond it. The motion and its forces are only those within the cell. By the forces that set off that motion, the phonons' mean energy is 35 meV, and so the Huang–Rhys factor is 5.1. That makes the band 0.19 eV wide at half its height in the cold, and 0.24 eV at 300 K. The two states' parabolas cross 2.2 eV up, which is the classical barrier to capture without light. Any error in DD-RSH-CAM's gap passes into these energies. Stiff modes rule the phonons' mean energy, so the Huang–Rhys factor is a lower bound. This isn't the light of a transition within Au's own d or f shells, which wasn't calculated. This hybrid's light, as it's calculated here, wasn't checked against measurement.", "Where Au has a partly filled d or f shell, its levels are less sure, since its starting structures and spins come from semilocal functionals, and a hybrid too can misplace such a shell.", "The search can miss holes that are trapped on separate anions, and the hybrid was given a further start for them only where its notes say so, on one choice of atoms. So a state with several holes may lie lower than any here, by some tenths of an eV or more, which would move or add levels on the valence band's side."]}, "run_times": ["HSE06 single point, with a search for lower states, in our DFT code, 2 runs (48 atoms): 210 to 214 s each on 8 vCPUs (AMD EPYC, Intel Xeon).", "HSE06 relaxation, with a search for lower states, in our DFT code, 9 runs (48 atoms): 49 to 719 s each on 8 vCPUs (AMD EPYC, Intel Xeon).", "HSE06 band edges of the host in our DFT code, 2 runs (8 atoms): 7 to 10 s each on 16 vCPUs (AMD EPYC, Intel Xeon).", "HSE06 relaxation of the host's own cell in our DFT code (8 atoms): 13 s on 8 vCPUs (AMD EPYC).", "DD-RSH-CAM single point, with a search for lower states, in our DFT code, 2 runs (48 atoms): 113 to 670 s each on 8 vCPUs (AMD EPYC, Intel Xeon).", "DD-RSH-CAM relaxation, with a search for lower states, in our DFT code, 9 runs (48 atoms): 48 to 1,248 s each on 8 vCPUs (AMD EPYC, Intel Xeon).", "DD-RSH-CAM band edges of the host in our DFT code, 2 runs (8 atoms): 14 to 15 s each on 16 vCPUs (Intel Xeon).", "DD-RSH-CAM relaxation of the host's own cell in our DFT code (8 atoms): 17 s on 8 vCPUs (AMD EPYC).", "HSE06 single point of a reference in our DFT code, 2 runs (1 atoms): 9 s each on 8 vCPUs (AMD EPYC).", "r²SCAN single point, with a search for lower states, in our DFT code, 5 runs (48 atoms): 25 to 81 s each on 8 vCPUs (AMD EPYC, Intel Xeon).", "r²SCAN single point of a reference in our DFT code, 2 runs (1 atoms): 3 s each on 8 vCPUs (AMD EPYC).", "G₀W₀ of the host in our DFT code (8 atoms): 6 s on 16 vCPUs (AMD EPYC).", "G₀W₀ of a doped supercell in our DFT code (48 atoms): 79 s on 16 vCPUs (AMD EPYC)."]}